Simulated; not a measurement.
{"property": "XPS core-level shifts at a defect", "host": "In₀.₅Ga₀.₅As, with In and Ga in alternate (001) planes (the real alloy is mostly random)", "formula": "InGaAs2", "space_group": "P-4m2", "defect": "Sc on a site of Ga", "symbol": "Sc_Ga(0)", "charge": 0, "series": ["Core-level shifts of the host's atoms around a guest on a site of Ga in In₀.₅Ga₀.₅As, with In and Ga in alternate (001) planes (the real alloy is mostly random)"], "method": "Every value is calculated by DFT, and not measured, in the plane-wave PAW program VASP 6.6.1. The cell has 216 sites, on a lattice from r²SCAN in our DFT code, with one mean-value k-point, a cutoff of 410 eV, a finer grid for the density than usual and the PAW files As_GW, Ga_GW, In and Sc_sv. The Ga that gets a hole has Ga_d_GW instead, whose d shell is in the valence, both with the hole and without, but not in the relaxation or the table of atoms. The start is the lowest state of this charge in an earlier search of many sites, shapes and spins, in r²SCAN and HSE06. Its relaxation is in the meta-GGA r²SCAN, as a closed shell. That state's bonds, charges and core levels are used to choose at most three atoms, within 5.5 Å of the defect. On that structure, r²SCAN, the screened hybrid HSE06 and the GGA PBEsol give each one's binding energy as the difference of two total energies (ΔSCF), without and with a whole core hole. Its electron leaves the cell, the valence electrons relax, and the atoms and the other core electrons are held. The hole has no spin, and there is no spin–orbit coupling. Such an energy holds a constant of the PAW file, so only its shift is given, from a reference in the same supercell. Our own code aligns each cell with the perfect one by its far atoms' core levels, and takes out the potential of a charged defect's images, as Kumagai and Oba's point charges (Phys. Rev. B 89, 195205) in the crystal's calculated static permittivity. Bader charges are from critic2, with the smooth valence density summed in the whole density's basins, so they can differ from all-electron ones. The warm-ups start from neutral atoms' density, which in a charged cell draws a harmless warning from VASP's mixer (BRMIX).", "definitions": "A positive shift is to a higher binding energy. It's that between two peaks of one sample, with one Fermi level, in the limit of few defects. A defect that moves the Fermi level also moves all the peaks together, which isn't counted. A charged defect's own potential is counted, with no screening by free carriers or by a nearby defect of the other sign. The initial-state part is from the Kohn–Sham core level in the ground state, and the screening part is the rest, which is negative where the electrons screen the hole better than at the reference. The final state is the one that an SCF with a closed shell reached, and there are no satellites, widths or intensities. Few atoms lie beside a dilute defect, so a shift doesn't show that its peak could be seen. A small v is a vacancy.", "lab_check": "This method missed its lab check, whose mark was a mean miss of 25%. On 36 shifts of a host's atom with one or two known bonds changed, r²SCAN's mean miss was 0.63 eV, or 56% of the measured shifts' mean size (59% in HSE06 and 52% in PBEsol). Of the 34 that were measured at 0.3 eV or more, it gave 33 the right sign and 1 almost no shift, but it gave the smaller shift of Si–H in silicon the wrong sign. All are lines of O, C, Si, Ge or As, so no metal's line was checked, and none was measured at a lone defect in a bulk crystal. They are of the same bond at a surface, at an interface or in a film, where its strain, screening and charge differ. Our shift was too large in 13 of the 14 where our defect was charged (mostly O–H), and too small in 15 of the 22 where it was neutral. On 6 shifts between two forms of a guest, mostly in heavily doped or implanted samples, r²SCAN's mean miss was 2.55 eV (89%), with every sign right. Most of that miss is from two shifts in SiO₂ between forms of opposite charge, which it made about 2.5 times too large.", "known_error": "In our tests in r²SCAN, a cell about twice as large moved 35 shifts at 16 charged defects by a mean 0.02 eV (1.5% of their mean size) and at most 0.08, and 12 shifts at 6 neutral ones by a mean 0.04 eV (6%) and at most 0.15, at a deep defect in silicon. A cutoff of 600 eV with harder PAW files for the light elements moved 20 shifts by a mean 0.01 eV (0.7%). Like atoms' core levels in the perfect cells differ by up to 0.04 eV, and mostly by under 0.01, so a shift of under 0.1 eV means little. Searching 47 defects again, with three times the random moves, found a state that was over 0.1 eV lower at 5 of their 154 stable charges (3%), all in oxides.", "notes": ["Sc's own line isn't given, as this defect is the reference for Sc's other forms in this crystal.", "With one k-point, atoms that should be alike beside a deep defect in silicon can differ in their places and shifts, and the most shifted of them is the one given. This host's narrow gap probably gives it the same error.", "This PAW file for As freezes the shallow 3d shell that holds the hole, which can put its shifts off, above all beside O or F. "], "lines": [{"line": "As 3d", "atom": "As5", "which": "the As whose bonds the defect changes most, or one of several such, which is on or near a site of its own, 2.6 Å from the nearest part of the defect", "neighbours_in_r²SCAN": "1 Ga at 2.45 Å, 1 Sc at 2.62 Å and 2 In at 2.62 Å", "Bader_charge_in_r²SCAN_e": -0.95, "against": "the line of As in the perfect crystal", "shift_eV": {"r²SCAN": -0.28, "HSE06": -0.27, "PBEsol": -0.27}, "agreement_between_methods": "The three methods agree on the sign. They span 0.01 eV, or 4% of their mean size.", "parts_in_r²SCAN_eV": {"initial_state": -0.36, "screening": 0.08}, "alignment_and_images_included_in_r²SCAN_eV": 0.0, "reference_sites_in_r²SCAN": [{"neighbours": "2 Ga at 2.48 Å and 2 In at 2.63 Å", "Bader_charge_e": -0.69}]}, {"line": "Ga 2p", "atom": "Ga17", "which": "of the Ga at and around the defect, the one with the largest initial-state shift, which is on or near a site of its own, 4.2 Å from the nearest part of the defect", "neighbours_in_r²SCAN": "4 As at 2.45 to 2.48 Å", "Bader_charge_in_r²SCAN_e": 0.69, "against": "the line of Ga in the perfect crystal", "shift_eV": {"r²SCAN": -0.02, "HSE06": -0.02, "PBEsol": -0.02}, "agreement_between_methods": "The three methods agree that it's within 0.1 eV of zero. They span 0.00 eV.", "parts_in_r²SCAN_eV": {"initial_state": -0.02, "screening": 0.0}, "alignment_and_images_included_in_r²SCAN_eV": 0.0, "reference_sites_in_r²SCAN": [{"neighbours": "4 As at 2.48 Å", "Bader_charge_e": 0.68}]}], "structure_in_r²SCAN": {"shape": "One Sc lies on a 4-fold site of Ga, with 4 As at 2.62 Å.", "largest_force_eV_per_Å": 0.02, "triplet_above_the_closed_shell_at_this_structure_and_k_point_eV": 1.2, "nearest_and_most_shifted_atoms": {"columns": "atom, x, y and z (Å from the defect's middle), Bader charge (e), and initial-state shift (eV; As 3d, Ga 2p and In 3d) from its own site in the perfect crystal, or for one of the defect's own atoms from its reference. The initial-state shifts of Ga and In are rough here, with the d shell frozen, which has moved them by up to 0.6 eV, or more than their size", "rows": ["Sc1 0.000 0.000 0.000 +1.65 –", "As2 2.213 0.016 -1.395 -0.95 -0.35", "As3 -2.213 0.017 -1.396 -0.95 -0.35", "As4 0.001 -2.206 1.410 -0.95 -0.35", "As5 0.001 2.213 1.401 -0.95 -0.36", "In6 -2.103 -2.077 -2.969 +0.71 +0.02", "In7 2.104 -2.078 -2.970 +0.71 +0.02", "In8 -2.092 -2.089 2.982 +0.70 +0.02", "In9 2.093 -2.089 2.982 +0.70 +0.02", "In10 2.104 2.106 -2.971 +0.70 +0.01", "In11 -2.102 2.107 -2.971 +0.70 +0.01", "In12 -2.089 2.115 2.980 +0.71 +0.02", "In13 2.090 2.115 2.980 +0.71 +0.02", "Ga14 0.001 -4.224 0.017 +0.69 -0.05", "Ga15 -4.231 0.008 -0.004 +0.68 -0.05", "Ga16 4.231 0.008 -0.004 +0.68 -0.05", "Ga17 0.000 4.236 0.016 +0.69 -0.05"]}, "primitive_cell_Å": ["4.1530 0.0000 0.0000", "0.0000 4.1530 0.0000", "0.0000 0.0000 5.9224"], "supercell_matrix": [[3, -3, 0], [3, 3, 0], [0, 0, 3]], "nearest_image_Å": 17.6}, "run_times": ["r²SCAN relaxation in VASP, with core levels and a triplet's single point (216 atoms): 1,805 s on 16 vCPUs (Intel Xeon).", "r²SCAN relaxation of the perfect cell in VASP, with core levels (216 atoms): 1,506 s on 16 vCPUs (AMD EPYC).", "r²SCAN single point in VASP, and its Bader charges in critic2, 2 runs (216 atoms): 931 to 963 s each on 16 vCPUs (AMD EPYC, Intel Xeon).", "r²SCAN single points without a core hole and with each, in VASP, from a semilocal warm-up, 4 runs (216 atoms): 770 to 1,493 s each on 16 vCPUs (AMD EPYC, Intel Xeon).", "HSE06 single point without a core hole, in VASP, from a semilocal warm-up, 4 runs (216 atoms): 3,273 to 3,711 s each on 16 vCPUs (AMD EPYC).", "HSE06 single point with a core hole, in VASP, from a semilocal warm-up, 4 runs (216 atoms): 1,939 to 3,336 s each on 16 vCPUs (AMD EPYC, Intel Xeon).", "PBEsol single points without a core hole and with each, in VASP, from a semilocal warm-up, 4 runs (216 atoms): 483 to 1,661 s each on 16 vCPUs (AMD EPYC, Intel Xeon).", "PBEsol single point without a core hole, in VASP, from a semilocal warm-up (216 atoms): 262 s on 16 vCPUs (AMD EPYC)."]}